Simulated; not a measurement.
{"formula": "Cu5Ga3", "space_group": "Cmcm", "property": "plasma frequency and Fermi velocity", "method": {"name": "r²SCAN", "program": "The DFT code and BoltzTraP2 26.3.1", "known_error": "In our tests on 28 metals, its plasma frequencies missed the measured ones by 13% in the median and were mostly too high, most of all in the magnets Fe and FeSn, at 1.7 and 2.6 times the measured."}, "notes": ["BoltzTraP2 interpolated the bands from 8611 irreducible k-points. The sums over the Fermi surface are at 300 K, without spin–orbit coupling. The plasma frequency is Drude's, unscreened. All electrons are taken to have one mean free path λ, which isn't calculated. Correlations that make electrons heavier are left out."], "values": {"plasma_frequency_eV": 6.96, "rms_fermi_velocity_1e5_m_per_s": 11.2, "resistivity_times_mean_free_path_1e-16_ohm_m2": 11.9, "lowest_plasma_frequency_eV": 6.04, "highest_plasma_frequency_eV": 7.62, "resistivity_times_mean_free_path_along_best_axis_1e-16_ohm_m2": 10.0, "resistivity_times_mean_free_path_along_worst_axis_1e-16_ohm_m2": 15.4}, "structure": {"cell": {"a": 8.167, "b": 6.089, "c": 8.167}, "sites": [["Cu", "4c", 0, 0.029, 0.25], ["Cu", "8f", 0, 0.2793, 0.522], ["Cu", "8g", 0.2289, 0.7424, 0.25], ["Ga", "4c", 0, 0.4541, 0.25], ["Ga", "8e", 0.2249, 0, 0]], "relaxed_in": "r²SCAN", "starting_structure": "a calculated one from the Alexandria database"}, "ground_state": {"method": "r²SCAN", "program": "dft", "energy_above_hull_meV_per_atom": 53, "magnetic_order": "none"}, "notes_on_the_results": {"notes": ["The plasma frequency is 7.62 eV along c, 7.13 along a and 6.04 along b, with a root mean square of 6.96. On their own k-mesh, these sums have 0.19 states per eV and atom at the Fermi level.", "The resistivity times λ is 10.0 × 10⁻¹⁶ Ω m² along c, 11.3 along a and 15.4 along b, with a harmonic mean of 11.9."]}, "run_times": {"this_property": ["r²SCAN single point with band energies, 28 runs (16 atoms, 240 k-points): from 14 s (bands at 78 k-points) to 60 s (bands at 663 k-points) on 16 vCPUs, summing to 18 min.", "BoltzTraP2, band interpolation and Boltzmann transport, 4 runs (16 atoms, 6 bands): from 12 s (78 irreducible k-points) to 19 s (1,193 irreducible k-points) on 4 vCPUs (AMD EPYC), summing to 62 s.", "BoltzTraP2, band interpolation and Boltzmann transport, 2 runs (16 atoms, 6 bands): 47 s (3,268 irreducible k-points) and 4.4 min (8,611 irreducible k-points) on 32 vCPUs.", "Together these used 7.7 vCPU-hours."]}}